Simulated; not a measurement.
{"formula": "FeGaCl6", "space_group": "Cm", "property": "refractive index and optical absorption", "method": {"name": "r²SCAN+U+rVV10 by independent particles, moved to HSE06's gap, without excitons, local fields, phonons or spin–orbit coupling", "program": "dft", "known_error": "We have no test on magnets, and in our tests on 54 other crystals with direct gaps over 1.2 eV, it missed the refractive index measured below the gap by 3% on average."}, "notes": ["In a magnet one shift for all transitions is crude, and those within an ion's own shell, which colour many such crystals, are missing.", "The onsets share the error of HSE06's gap. In our tests on 44 magnetic insulators of 3d metals, HSE06 missed the measured gap, mostly an edge of absorption, by 0.7 eV on average, and was usually too wide.", "The remaining notes are on the crystal's structure and ground state.", "In our tests on five chlorides and bromides, the gap in r²SCAN with a U was up to 1.5 eV too narrow.", "r²SCAN+U+rVV10 can choose the wrong magnetic order, or give one to a crystal that really has none."], "values": {"refractive_index_at_long_wavelengths": 1.77, "electronic_permittivity": 3.12, "refractive_index_at_589_nm": 1.83, "refractive_index_at_589_nm_by_polarisation": {"along b": 1.72, "at 57° from c": 1.84, "at 22° from a": 1.91}, "birefringence_at_long_wavelengths": 0.153, "birefringence_at_589_nm": 0.193, "abbe_number": 15, "onset_of_direct_absorption_at_1_per_μm_eV": 3.43, "onset_above_band_gap_eV": 0.06, "onset_of_direct_absorption_at_10_per_μm_eV": 3.57, "direct_absorption_at_589_nm_per_μm": 0, "efficiency_of_an_ideal_solar_cell_0.5_μm_thick_by_direct_absorption_percent": 1.6}, "structure": {"cell": {"a": 11.925, "b": 6.742, "c": 6.931, "beta": 125.12}, "sites": [["Fe", "2a", 0, 0, 0], ["Ga", "2a", 0.3164, 0, 0.4648], ["Cl", "2a", 0.3563, 0, 0.8063], ["Cl", "2a", 0.4774, 0, 0.4211], ["Cl", "2a", 0.8252, 0, 0.0115], ["Cl", "2a", 0.9695, 0, 0.6619], ["Cl", "4b", 0.1598, 0.243, 0.2415]], "relaxed_in": "r²SCAN+U+rVV10 (U = 2.5 eV on Fe)", "starting_structure": "a calculated one from the Open Quantum Materials Database"}, "ground_state": {"method": "r²SCAN+U+rVV10", "program": "dft", "energy_above_hull_meV_per_atom": 56, "magnetic_order": "antiferromagnetic"}, "notes_on_the_results": {"notes": ["Every transition is moved up by 0.85 eV, which makes the least direct gap 3.38 eV, as in HSE06. That is also its band gap, to within 0.02 eV.", "The transition across r²SCAN+U+rVV10's least direct gap is forbidden or nearly so: its Kane energy 2|p|²/m is under 0.01 eV. No transition at that point up to 3.0 eV higher has a mean Kane energy of 1 eV.", "The polarisations' onsets lie close together: their spread, from where one reaches 1 per μm to where all do, is 0.05 eV.", "Up to 10 eV, the mean ε₂, smoothed by 0.1 eV, has peaks of 2.5 at 3.9 eV, 1.1 at 5.9 eV, 1.5 at 6.6 eV and 3.3 at 9.0 eV."]}, "run_times": {"this_property": ["HSE06 single point with band energies (16 atoms, 18 k-points, bands at 6 k-points, spin-polarised): 35 s on 16 vCPUs (AMD EPYC).", "r²SCAN+U+rVV10 single point with independent-particle optics (16 atoms, 90 k-points, 45-point k-mesh for the optics, 162 bands, k·p interpolation between the k-points, spin-polarised): 82 s on 16 vCPUs (Intel Xeon).", "r²SCAN+U+rVV10 single point with independent-particle optics (16 atoms, 90 k-points, 1 k-point for the optics, 45 empty bands, spin-polarised): 92 s on 16 vCPUs (Intel Xeon).", "Together these used 56 vCPU-minutes."]}}